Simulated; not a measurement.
{"formula": "FeCo5Ni2", "space_group": "I4/mmm", "property": "relaxed structure and formation energy", "method": {"name": "r²SCAN", "program": "dft", "known_error": "On magnetic metals in our tests, it missed measured formation enthalpies by 0.08 eV per atom and volumes by 2% on average. Its competing phases and elements may have used any of our builds. Put on one zero, their energies agreed within 0.13 meV per atom in nine of ten, but about one magnetic run in fifty ended in another state."}, "notes": ["A learned potential took the relaxation's first steps, and DFT finished it. No distortion of lower symmetry was looked for, except any that an order of spins or orbitals brings, so the crystal may be unstable against one.", "The hull is built from a list of measured and predicted phases of these elements, in the same method. Most of those were relaxed by a learned potential and then loosely by DFT, which in a few left the potential's cell as it was.", "In our tests the cohesive energies of 22 transition metals missed by 0.4 eV per atom on average, and a compound carries its elements' errors in proportion.", "The states at the Fermi level are averaged over about 0.1 eV.", "A label such as Co1 counts that element's sites, in the structure's order.", "The formation energy is relative to ferromagnetic bcc Fe, ferromagnetic fcc Co (lower in r²SCAN than its usual form) and ferromagnetic fcc Ni.", "Our list of phases has no other structure of this formula, so none was compared.", "r²SCAN puts the magnetic metals Cr, Fe and Co too low in energy beside many of their compounds, so one that has been made can seem unstable, most of all where that element is among its competing phases. In our tests, the formation energies of CoSb, Co₂P, Zr₂Co, HfCo₂, FeGe, FeSi and Cr₃Si lay about 0.1 to 0.2 eV per atom above measured ones, but those of Pt's alloys with Cr or Fe (CrPt₃, FePt, FePt₃ and Fe₃Pt) lay about as far below.", "r²SCAN can give a metal moments that are too large, or that the real one lacks, and can choose the wrong order."], "values": {"formation_energy_eV_per_atom": 0.007, "energy_above_hull_meV_per_atom": 79, "cohesive_energy_eV_per_atom": 4.69, "band_gap_eV": 0.0, "states_at_fermi_level_per_eV_per_atom": 0.95, "unenhanced_sommerfeld_coefficient_mJ_per_K2_per_mol_of_atoms": 2.24, "density_g_per_cm3": 8.96, "volume_Å3_per_atom": 10.85, "magnetic_order": "ferromagnetic", "kind_of_order_is_decided_in_this_method": true, "net_moment_μB_per_formula_unit": 13.42, "dimensions_of_bonding": 3, "is_polar": false, "nearest_neighbours_Å": {"Co–Co": 2.46, "Fe–Co": 2.46, "Ni–Ni": 2.46}, "neighbours": {"Fe": "12 Co (4 at 2.46 and 8 at 2.51 Å) [cuboctahedron]", "Co1": "4 Fe at 2.46 Å and 8 Co at 2.51 Å [cuboctahedron]", "Co2": "6 Co (4 at 2.46 and 2 at 2.51 Å), 4 Ni at 2.48 Å and 2 Fe at 2.51 Å [cuboctahedron]", "Ni": "4 Ni at 2.46 Å and 8 Co at 2.48 Å [cuboctahedron]"}, "shortest_distances_of_other_pairs_Å": {"Fe–Fe": 3.48, "Fe–Ni": 3.57}, "lowest_mixture_of_other_formulas": [{"formula": "Co3Ni", "space_group": "P6_3/mmc", "share_of_atoms": 0.7, "formation_energy_eV_per_atom": -0.021, "structure_is_from": "the Materials Project"}, {"formula": "FeCo", "space_group": "Pm-3m", "share_of_atoms": 0.2, "formation_energy_eV_per_atom": -0.219, "structure_is_from": "the Materials Project"}, {"formula": "FeNi3", "space_group": "Pm-3m", "share_of_atoms": 0.1, "formation_energy_eV_per_atom": -0.13, "structure_is_from": "the Materials Project"}], "energy_above_that_mixture_meV_per_atom": 79}, "structure": {"cell": {"a": 3.485, "c": 14.289}, "sites": [["Fe", "2a", 0, 0, 0], ["Co", "2b", 0, 0, 0.5], ["Co", "8g", 0, 0.5, 0.1267], ["Ni", "4e", 0, 0, 0.2499]], "relaxed_in": "r²SCAN", "before_relaxation": {"source": "a calculated one from the Alexandria database", "space_group": "I4/mmm", "cell": {"a": 3.523, "c": 14.217}, "sites": [["Fe", "2a", 0, 0, 0], ["Co", "2b", 0, 0, 0.5], ["Co", "8g", 0, 0.5, 0.1255], ["Ni", "4e", 0, 0, 0.25]]}}, "run_times": {"relaxation_and_ground_state": ["The learned potential PET-OMat, first guess at the structure, which DFT may not use (8 atoms): 9 s on 4 vCPUs (Intel Xeon).", "r²SCAN single point, 14 runs: from 7 s (8 atoms, 100 k-points, spin-polarised) to 49 s (8 atoms, 512 k-points, spin-polarised, light settings) on 4 vCPUs, summing to 6.0 min.", "r²SCAN single point, 12 runs (spin-polarised): from 12 s (16 atoms, 512 k-points) to 1.8 min (16 atoms, 256 k-points, light settings) on 16 vCPUs (AMD EPYC), summing to 6.9 min.", "r²SCAN relaxation, 4 runs (spin-polarised): from 11 s (8 atoms, 512 k-points, 6 steps) to 83 s (32 atoms, 112 k-points, 11 steps) on 16 vCPUs, summing to 3.4 min.", "r²SCAN single point with band energies (8 atoms, 1,125 k-points, bands at 223 k-points, spin-polarised): 21 s on 16 vCPUs (AMD EPYC).", "Together these used 3.2 vCPU-hours."]}}